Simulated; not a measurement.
{"material": "amorphous Al₂SiO₅", "defect": "Zn in place of Al", "method": "These results are calculated by density functional theory, in the hybrid HSE06 unless a key names another functional. The film is modelled by 6 periodic cells, with no surface, which were chosen from 8 for a low energy, a wide gap and few dangling bonds. First the learned potential PET-MAD-S 1.6 quenched them from the melt at about 70 K/ps, with springs to keep hot anions from pairing. r²SCAN then aged each by keeping whichever of over 100 local disturbances lowered it, and r²SCAN+rVV10 relaxed it to zero stress. Plain r²SCAN then relaxed its atoms once more. Each site is a random Al atom of a cell. The film only relaxes about the defect, and isn't melted or annealed with it, so an impurity that was there during growth may be bonded otherwise. Our plane-wave PAW DFT code relaxed each charge at fixed volume and spin, first in r²SCAN (500 eV) from distorted starts and from the neighbouring charges' structures, and then in HSE06 (450 eV) from the best of those, at the k-point (¼, ¼, ¼), with Γ too for the band edges. Spin–orbit coupling and zero-point motion are left out. Charged cells have Kumagai and Oba's correction, and vertical levels that of Gake et al., both in our own code, with the film's dielectric constants from perturbation theory in r²SCAN, at Γ in one to three of its cells.", "known_error": "In our tests, mostly on vacancies, H and main-group guests in oxides and nitrides, a site's thermodynamic level in HSE06 moved by 0.05 eV in VASP at the same structures (root mean square), by 0.2 in a cell four times as large, and by 0.2 with 60% more starts, which moved a mean of six sites by 0.1. Most hardly moved, and a few by 1 eV or more. Those starts moved HSE06's vertical levels by 0.4 eV, and formation energies in both HSE06 and r²SCAN by 0.2, apart from two sites in Si₃N₄. Where we compared them, HSE06's gaps of such cells lay from about 1.5 eV under measured ones (SiO₂ and AlN) to about 1 over (Nb₂O₅), so whether a level near an edge is in a real film's gap isn't settled.", "check_against_measurements": "In HSE06, eleven vertical levels in amorphous oxides were 0.9 eV from measured absorption, photoemission and detrapping energies (root mean square), which misses our bar of 0.6, though an absorption also has the attraction that these leave out. The error in a change was 1.2 eV, against 2.1 for predicting none. HSE06's thermodynamic levels in two silicate glasses failed against redox potentials in melts: under 80% of pairs were in order, and changes were worse than predicting none. A melt compensates each charge and these cells don't, and the errors follow the defect's charge, by about 1 eV for each unit.", "warnings": ["Some of these results are doubtful; see the notes after them."], "definitions": "A level is the Fermi level at which two relaxed charges are equal in energy, whatever barrier lies between them. A vertical level keeps the atoms of its first charge, and has no attraction between electron and hole. Each method's edges are its own highest filled and lowest empty levels of the same cell with nothing added. They can be tail states, and they and the film's own traps can lie on the miscoordinated atoms that a fast quench leaves. U is the level at which a charge gains an electron less that at which it loses one. It is given only at sites where every carrier is on or beside the defect, and the spin on the Zn changes in both steps with no bond between anions made or broken, so its mean needn't be the difference of the mean levels. A carrier counts as spread if under about half of it lies in a sphere of 15 atoms' volume. So small a cell can't hold a shallow, hydrogen-like state. A state with no unpaired electron is spin-restricted. Each method has its own state of each charge, which is the lowest that it found, except that one with a spread carrier has to be 0.7 eV lower to count, and one with a carrier trapped elsewhere 0.5 eV. Charges that weren't tried can be lower, as the film itself can trap further carriers. A bond is any contact within 0.45 Å of the covalent radii's sum that no third atom bridges at over 80°. Formation energies have the Fermi level at the method's own valence edge, and exchange atoms with hcp Zn and fcc Al. They leave out what the glass itself gained, where undoing the defect shows a gain. If the Zn held all the change, its formal valence would be the charge plus 3. An atom's spin or share is that in its Voronoi cell.", "charges_tried": ["0", "−1"], "site": "1 of 6", "place_angstrom": [7.32, 7.3, 9.79], "bonds_of_the_Al_that_was_there_in_r2scan": "O at 1.72, O at 1.81, O at 1.87, O at 1.96, O at 1.99 Å", "the_host_cells_atoms_by_number_of_bonds_in_r2scan": {"Al": {"4": 12, "5": 13, "6": 3}, "O": {"2": 24, "3": 45, "4": 1}, "Si": {"4": 14}}, "structure_before_relaxing_made_from_the_r2scan_host": {"lattice_angstrom": [[10.888, -0.079, 0.118], [-0.082, 11.377, -0.015], [0.118, -0.008, 10.495]], "positions_angstrom": {"Al1": [5.5, 3.49, 6.56], "Al2": [3.25, 6.73, 4.83], "Al3": [6.66, 0.63, 7.4], "Al4": [4.6, 1.28, 4.13], "Al5": [5.58, 9.27, 8.54], "Al6": [2.95, 8.2, 7.09], "Al7": [7.07, 10.8, 4.66], "Al8": [3.41, 3.93, 8.96], "Al9": [5.55, 6.61, 2.05], "Al10": [2.22, 10.09, 4.27], "Al11": [3.29, 8.35, 0.02], "Al12": [9.61, 1.82, 4.29], "Al13": [3.8, 2.05, 1.01], "Al14": [4.62, 9.95, 5.51], "Al15": [9.02, 7.96, 2.28], "Al16": [9.33, 3.24, 0.22], "Al17": [4.74, 3.98, 3.48], "Al18": [0.73, 3.46, 8.5], "Al19": [0.29, 7.69, 0.63], "Al20": [0.45, 5.85, 3.08], "Al21": [9.62, 0.6, 8.81], "Al22": [5.57, 4.76, 10.39], "Al23": [9.42, -0.14, 6.18], "Al24": [1.47, 1.46, 10.24], "Al25": [2.8, 3.67, 5.83], "Al26": [2.96, 6.21, 1.85], "Al27": [4.69, -0.07, 9.98], "O28": [5.91, 11.35, 5.91], "O29": [1.87, 6.25, 0.49], "O30": [9.1, 10.78, 9.96], "O31": [1.72, 8.86, 0.59], "O32": [4.51, 9.3, 7.14], "O33": [0.99, 4.33, 2.47], "O34": [4.35, 5.15, 2.04], "O35": [3.22, 8.73, 5.03], "O36": [10.42, 9.11, 1.55], "O37": [6.43, 4.31, 2.99], "O38": [10.54, 5.6, 7.31], "O39": [1.7, 6.98, 6.1], "O40": [3.65, 11.17, 4.59], "O41": [5.31, 0.79, 0.88], "O42": [8.51, 4.02, 7.63], "O43": [0.67, 11.32, 0.34], "O44": [1.83, 0.62, 6.98], "O45": [5.75, 11.18, 8.64], "O46": [1.2, 3.31, 6.74], "O47": [8.55, 3.14, 4.03], "O48": [3.86, 3.46, 7.25], "O49": [7.46, 1.96, 1.91], "O50": [10.23, 4.3, 9.44], "O51": [8.65, 0.37, 4.58], "O52": [5.95, 7.41, 8.39], "O53": [0.13, 1.73, 8.78], "O54": [10.65, 5.82, 4.75], "O55": [7.1, 9.13, 9.48], "O56": [8.29, 8.26, 0.65], "O57": [6.04, 5.1, 6.8], "O58": [0.31, 7.16, 9.46], "O59": [4.07, 7.54, 1.37], "O60": [4.59, 5.35, 8.96], "O61": [3.29, 0.87, 10.16], "O62": [10.76, 2.5, 0.82], "O63": [1.71, 10.34, 2.67], "O64": [2.11, 6.65, 3.3], "O65": [5.18, 2.76, 5.01], "O66": [10.33, 6.69, 2.04], "O67": [6.23, 6.29, 0.43], "O68": [0.82, 10.29, 5.3], "O69": [8.49, 6.39, 8.93], "O70": [5.0, 6.9, 3.96], "O71": [6.0, 9.29, 4.45], "O72": [4.32, 2.37, 2.73], "O73": [2.09, 2.12, 1.46], "O74": [2.94, 7.51, 8.95], "O75": [10.37, 10.71, 7.55], "O76": [4.47, 9.56, 9.96], "O77": [8.22, 9.8, 5.94], "O78": [1.95, 5.09, 8.53], "O79": [2.09, 2.92, 9.43], "O80": [8.64, 4.15, 1.52], "O81": [7.24, 10.61, 1.37], "O82": [10.53, 1.4, 5.81], "O83": [4.4, 3.42, 10.45], "O84": [9.08, 8.65, 3.85], "O85": [10.01, 7.87, 6.25], "O86": [4.07, 6.78, 6.61], "O87": [3.51, 4.82, 4.71], "O88": [7.44, 7.35, 5.41], "O89": [6.46, 2.4, 7.64], "O90": [2.37, 2.19, 4.96], "O91": [6.1, 0.36, 3.41], "O92": [8.39, 0.65, 7.43], "O93": [6.95, 4.0, 9.73], "O94": [1.82, 9.41, 7.62], "O95": [7.05, 7.41, 2.75], "O96": [10.97, 1.81, 3.29], "O97": [8.54, 2.11, 9.55], "Si98": [5.19, 6.17, 7.63], "Si99": [6.59, 0.62, 1.87], "Si100": [9.37, 5.23, 8.34], "Si101": [0.11, 6.65, 5.99], "Si102": [1.21, 1.78, 6.04], "Si103": [7.61, 3.11, 8.62], "Si104": [8.76, 8.36, 5.39], "Si105": [0.76, 2.8, 2.06], "Si106": [6.39, 7.7, 4.22], "Si107": [1.0, 10.53, 6.9], "Si108": [7.76, 3.45, 2.67], "Si109": [1.74, 6.44, 9.34], "Si110": [7.97, 9.81, 0.13], "Si111": [0.88, 10.13, 1.33], "Zn112": [7.32, 7.3, 9.79]}}, "gap_in_hse06_ev": 5.77, "gap_in_r2scan_ev": 4.63, "levels": [{"charges": "0/−1", "above_valence_edge_in_hse06_ev": 0.62, "below_conduction_edge_in_hse06_ev": 5.15, "above_valence_edge_in_r2scan_ev": 0.13, "notes_on_hse06": ["Here the spin changes on the atoms beside the Zn, and hardly on the Zn itself."]}], "vertical_levels": [{"from_charge": "0", "to_charge": "−1", "above_valence_edge_in_hse06_ev": 2.43, "below_conduction_edge_in_hse06_ev": 3.35}], "states_in_hse06": [{"charge": "0", "unpaired_electrons": 1, "carriers": "on or beside the defect", "lowest_of_the_charges_tried_at_fermi_levels": "below 0.62 eV", "formation_energy_in_r2scan_ev": 6.06, "bonds_of_the_added_Zn": "O at 1.93, O at 2.02, O at 2.06, O at 2.06, O at 2.13 Å", "atoms_with_most_spin": [{"atom": "O69", "spin": 0.81, "from_the_added_atom_angstrom": 2.0, "bonds": "Si at 1.64, Zn at 2.02 Å"}, {"atom": "O93", "spin": 0.14, "from_the_added_atom_angstrom": 3.1, "bonds": "Si at 1.60, Al at 1.74 Å"}], "other_minima": [{"uncorrected_energy_over_this_in_hse06_ev": -0.47, "unpaired_electrons": 1, "carriers": "some trapped elsewhere in the film"}, {"uncorrected_energy_over_this_in_hse06_ev": -0.3, "unpaired_electrons": 1, "carriers": "some trapped elsewhere in the film"}], "unpaired_electrons_tried_in_either_method": [1], "starts": {"HSE06": 4, "r²SCAN": 10}, "largest_force_ev_per_angstrom": 0.031, "relaxed_positions_of_atoms_that_moved_over_0.15_angstrom": {"Al9": [5.63, 6.25, 2.19], "Al22": [5.71, 4.67, 10.18], "O34": [4.18, 5.04, 2.19], "O36": [10.53, 9.08, 1.66], "O42": [8.7, 3.79, 7.39], "O56": [8.36, 8.37, 0.73], "O67": [6.24, 5.98, 0.57], "O69": [8.4, 6.14, 8.73], "O83": [4.55, 3.36, 10.39], "O93": [7.16, 4.19, 9.36], "Si100": [9.45, 5.02, 8.16], "Si103": [7.73, 3.01, 8.43], "Zn112": [7.27, 7.27, 9.96]}}, {"charge": "−1", "unpaired_electrons": 0, "lowest_of_the_charges_tried_at_fermi_levels": "above 0.62 eV", "formation_energy_in_r2scan_ev": 6.19, "correction_included_in_hse06_ev": 0.21, "bonds_of_the_added_Zn": "O at 1.83, O at 1.94, O at 2.06, O at 2.14, O at 2.27 Å", "unpaired_electrons_tried_in_either_method": [0], "starts": {"HSE06": 2, "r²SCAN": 7}, "largest_force_ev_per_angstrom": 0.022, "relaxed_positions_of_atoms_that_moved_over_0.15_angstrom": {"Al15": [8.97, 8.05, 2.4], "Al19": [-0.14, 8.0, 0.51], "O29": [2.03, 6.02, 0.44], "O31": [1.57, 8.83, 0.56], "O33": [0.84, 4.38, 2.51], "O34": [4.29, 5.15, 2.19], "O36": [10.43, 9.34, 1.8], "O38": [10.6, 5.51, 7.17], "O42": [8.58, 3.89, 7.49], "O54": [10.56, 6.01, 4.65], "O55": [7.02, 9.18, 9.64], "O56": [8.66, 8.35, 0.62], "O63": [1.96, 10.35, 2.61], "O66": [10.28, 6.84, 2.02], "O67": [6.2, 6.14, 0.55], "O69": [8.55, 6.37, 8.62], "O84": [9.0, 8.75, 3.95], "O93": [7.04, 4.04, 9.59], "Si100": [9.4, 5.17, 8.16]}}], "notes_on_the_results": {"warnings": ["HSE06 often shares a hole between two O in silica, as at five of our six sites of Al there, where spin resonance finds it on one."]}}